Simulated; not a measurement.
{"formula": "C7H8ClNO3S", "space_group": "Cc", "property": "orbital make-up of the electronic states", "method": {"name": "r²SCAN+rVV10, with Löwdin's projections of the states", "program": "our DFT code", "known_error": "In our tests on 61 crystals, our DFT code and VASP agreed within 0.05 eV on a centre and 1 point on a share nine times in ten, but another choice of orbitals often changes a share by 10 to 60% of itself, and typically moves a centre by 0.1 eV, or by 0.3 for an early metal's d and 0.7 for a metal's p."}, "notes": ["Our DFT code projects the states on free atoms' orbitals, made orthogonal by Löwdin's method, and our own script averages over energy, so counts and shares are approximate.", "A shell's centre is the mean energy of the middle 80% of its filled states, over all its element's atoms, and its marks are the means around their 10% and 90% points. Its count includes its share of the bonds, so a formally empty shell has one too.", "What a shell has below the lowest energy that is counted, as in the 2s bands of N, O and F, is left out, so its count can be short.", "Energies are from the valence-band top, and states are counted down to −12 eV. A shell may have gaps between its marks, so its centre is a mean and needn't be a level. Weight in a distant band can pull a mark far out, and the centre too.", "The shares of the highest filled and the lowest empty state are means over any states that are degenerate with them. Those within 0.3 eV can differ, since a flatter band nearby can outweigh that state.", "The rest of the states lies in shells that aren't named, such as most elements' outer s, or in no orbital, as between the atoms.", "The remaining notes are on the crystal's structure and ground state.", "In a crystal of molecules, the gap in r²SCAN+rVV10 was typically 35 to 45% narrower than by G₀W₀ in our tests."], "values": {"filled_shells": {"C 2p": {"electrons_per_atom": 2.8, "centre_eV": -4.41, "lower_mark_eV": -8.9, "upper_mark_eV": -0.6}, "H 1s": {"electrons_per_atom": 0.6, "centre_eV": -5.56, "lower_mark_eV": -9.3, "upper_mark_eV": -2.9}, "O 2p": {"electrons_per_atom": 4.9, "centre_eV": -2.63, "lower_mark_eV": -6.4, "upper_mark_eV": -0.4}, "N 2p": {"electrons_per_atom": 3.9, "centre_eV": -7.1, "lower_mark_eV": -9.1, "upper_mark_eV": -3.9}, "S 3p": {"electrons_per_atom": 1.4, "centre_eV": -6.16, "lower_mark_eV": -9.3, "upper_mark_eV": -4.1}, "Cl 3p": {"electrons_per_atom": 5.1, "centre_eV": -2.87, "lower_mark_eV": -6.1, "upper_mark_eV": -1.0}}, "shares_within_0.3_eV_of_the_valence_band_top_percent": {"C 2p": 52, "O 2p": 31, "Cl 3p": 12, "H 1s": 2, "N 2p": 2, "the rest": 1}, "shares_within_0.3_eV_of_the_conduction_band_bottom_percent": {"C 2p": 83, "H 1s": 4, "O 2p": 3, "S 3p": 1, "Cl 3p": 1, "the rest": 7}, "shares_of_the_highest_filled_state_percent": {"C 2p": 45, "O 2p": 39, "Cl 3p": 12, "N 2p": 2, "H 1s": 2, "the rest": 1}, "shares_of_the_lowest_empty_state_percent": {"C 2p": 83, "H 1s": 4, "Cl 3p": 3, "O 2p": 1, "S 3p": 1, "the rest": 7}}, "structure": {"cell": {"a": 7.094, "b": 31.432, "c": 4.901, "beta": 129.98}, "sites": [["C", "4a", 0, 0.0562, 0], ["C", "4a", 0.0346, 0.3436, 0.8816], ["C", "4a", 0.0549, 0.3815, 0.7573], ["C", "4a", 0.173, 0.1287, 0.2672], ["C", "4a", 0.1877, 0.0905, 0.1367], ["C", "4a", 0.3412, 0.1613, 0.3859], ["C", "4a", 0.3839, 0.0864, 0.1375], ["H", "4a", 0.0236, 0.1337, 0.2707], ["H", "4a", 0.0832, 0.0276, 0.1639], ["H", "4a", 0.1506, 0.1983, 0.4816], ["H", "4a", 0.2056, 0.3857, 0.7559], ["H", "4a", 0.288, 0.2273, 0.366], ["H", "4a", 0.3528, 0.4333, 0.4983], ["H", "4a", 0.4519, 0.2076, 0.7726], ["H", "4a", 0.4183, 0.453, 0.2289], ["O", "4a", 0.1086, 0.2724, 0.7034], ["O", "4a", 0.3126, 0.2839, 0.3289], ["O", "4a", 0.4497, 0.323, 1.0523], ["N", "4a", 0.3065, 0.2005, 0.5057], ["S", "4a", 0.2466, 0.302, 1.003], ["Cl", "4a", 0.4193, 0.0398, 0.9822]], "relaxed_in": "r²SCAN+rVV10", "starting_structure": "a measured one from the Crystallography Open Database"}, "ground_state": {"method": "r²SCAN+rVV10", "program": "our DFT code", "energy_above_hull_meV_per_atom": 217, "magnetic_order": "none"}, "run_times": {"this_property": ["Our DFT code, r²SCAN+rVV10 single point with density of states (42 atoms, 5×5×5 k-mesh, 12×12×12 k-mesh for the density of states): 5.2 min on 16 vCPUs (AMD EPYC)."]}}